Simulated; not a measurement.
{"formula": "SrBi6O4(PO4)4", "space_group": "P-1", "property": "point defect", "of": {"defect": "Sn on Bi's site", "site": ["Bi", "2i", 0.1941, 0.6954, 0.6731]}, "method": {"name": "r²SCAN supercell at one k-point, searched from several starting structures in PBEsol, relaxed in VASP, given its energies by single points in our DFT code, corrected for its size, and set against HSE06's band edges", "program": "VASP 6.6.1 for the supercells' structures, with our DFT code for their energies, our DFT code for the band edges and the permittivity, and pydefect 0.10.1 for the correction", "known_error": "Twenty donors' levels were 0.15 eV from measured ones on average, but the seven deeper than 0.1 eV were 0.4 off and the worst 1.4; formation energies were 0.5 eV off for Schottky and Frenkel pairs, nearly all in halides, and a like calculation of neutral oxygen vacancies was 0.8 eV off. All those tests but the oxygen vacancies' had VASP's energies for the supercells, and not our DFT code's. The cells weren't relaxed again in our DFT code, which would usually change the energies only slightly. A capture's relaxation and emission peak are more sensitive to that."}, "notes": ["Only the nearest neighbours are listed, so longer bonds may be left out. In such a compound of Bi, HSE06's gap may be too wide as well as too narrow, and the levels' depths err with it. The edges' error also passes into the formation energies of charged states, and of those with a shallow or localised carrier.", "The remaining notes are on the crystal's structure and ground state.", "With spin–orbit coupling a gap in r²SCAN is usually too narrow, so it needn't be nearer the real one than the gap without."], "values": {"host_band_gap_eV": 4.93, "stable_charges": [1, -1], "further_charges_may_be_stable": true, "transition_levels": [{"charges": "+1/-1", "above_valence_band_eV": 2.39, "below_conduction_band_eV": 2.54}], "formation_energy_with_fermi_level_at_valence_band_top_eV": {"+1": -1.16, "0": 1.3, "-1": 3.61}, "formation_energy_with_fermi_level_in_mid_gap_eV": 1.15, "growth_for_these_energies": {"favours_the_defect": "most", "chemical_potentials_from_elements_at_0_K_eV": {"Sn": -0.75, "Bi": 0.0}, "in_equilibrium_with": ["elemental Bi", "solid BiPO₄ from the Materials Project", "solid Sr₃(PO₄)₂ from the Materials Project", "solid SnO₂ from the Materials Project"]}, "capture_of_a_carrier": {"charge_before": 0, "captures": "electron", "zero_phonon_line_eV": 2.62, "relaxation_energy_eV": 1.29, "mean_phonon_energy_meV": 59, "huang_rhys_factor": 22.0, "classical_barrier_to_nonradiative_capture_eV": 0.34, "emission_peak_if_radiative_eV": 1.33, "emission_width_at_300_K_eV": 0.72}}, "structure": {"cell": {"a": 6.979, "b": 7.625, "c": 9.215, "alpha": 107.25, "beta": 93.22, "gamma": 112.18}, "sites": [["Sr", "1a", 0, 0, 0], ["Bi", "2i", 0.1941, 0.6954, 0.6731], ["Bi", "2i", 0.3322, 0.1262, 0.5102], ["Bi", "2i", 0.4352, 0.7892, 0.0837], ["P", "2i", 0.0475, 0.2684, 0.7581], ["P", "2i", 0.3456, 0.3982, 0.2576], ["O", "2i", 0.0477, 0.7891, 0.4142], ["O", "2i", 0.1228, 0.8269, 0.1556], ["O", "2i", 0.1288, 0.261, 0.2782], ["O", "2i", 0.1493, 0.5005, 0.8333], ["O", "2i", 0.2123, 0.1779, 0.76], ["O", "2i", 0.3226, 0.9057, 0.9011], ["O", "2i", 0.353, 0.3261, 0.0844], ["O", "2i", 0.3737, 0.6196, 0.314], ["O", "2i", 0.4449, 0.9702, 0.6343], ["O", "2i", 0.4805, 0.6218, 0.6457]], "relaxed_in": "r²SCAN", "starting_structure": "a measured one from the Crystallography Open Database"}, "ground_state": {"method": "r²SCAN", "program": "our DFT code", "energy_above_hull_meV_per_atom": 0, "magnetic_order": "none"}, "notes_on_the_results": {"notes": ["Charges from +1 to −1 were calculated, in a supercell of 93 atoms whose images lie 10.1 Å apart. There, at one mean-value k-point, away from Γ, VASP relaxed eleven defect structures with PBEsol, and then, with r²SCAN, the best at each charge that the defect held. A relaxation stops, often at its first step in the second functional, once it is predicted to gain under 4 meV more in the first or 8 meV in the second, and that gain is counted. One that runs out of steps may have up to 50 meV left. The size correction (after Kumagai and Oba) uses a static permittivity of 17 to 58 by axis. Of three sites it is on the one that is lowest at a charge of −1, by 0.27 and 0.48 eV in PBEsol. Its other charges were started only there, and on another site its levels may differ.", "Aligned by the mean electrostatic potential, HSE06's valence-band top lies 0.61 eV below r²SCAN's, and its conduction-band bottom 0.21 eV above r²SCAN's, whose gap is 4.11 eV with the supercell's settings. These values leave out spin–orbit coupling, which narrows the ground state's gap by 0.55 eV. Unless it is said below, a deep level stays put while those edges move, so its depth changes by that edge's shift.", "The formation energies and levels are from single points in our DFT code with r²SCAN, at the same k-point, on the structures that VASP relaxed: the perfect cell's and the defect's at charges of +1, 0 and −1. The elements' energies are our DFT code's too, as the chemical potentials are. The structures, the spins, the orbitals that decide which states count and the relaxation that follows a capture are VASP's. So are r²SCAN's own gap and band edges above, and the energy by which the perfect crystal traps a carrier, which therefore compares only roughly with the energies here.", "The level (+1/−1) takes more than one electron at once, but there the charge 0 lies 0.08 eV higher, so near that a negative U isn't shown.", "At a charge of −1, it has 5 O at 2.15 to 2.58 Å, where Bi had 5 O at 2.12 to 2.45 Å. At a charge of +1, it has 5 O at 1.97 to 2.11 Å, where Bi had 5 O at 2.12 to 2.45 Å, and lies 0.4 Å off the site.", "At a charge of 0 the defect can capture an electron from the conduction-band bottom, which frees 2.62 eV. The atoms then move, by 5.0 amu^½ Å in mass-weighted distance, and give 1.29 eV to phonons, so the emission peaks at 1.33 eV. Of that relaxation, 0.37 eV is the correction for the cell's size, mostly for the ions' polarisation beyond it. The motion and its forces are only those within the cell. By the forces that set off that motion, the phonons' mean energy is 59 meV, and so the Huang–Rhys factor is 22. That makes the band 0.65 eV wide at half its height in the cold, and 0.72 eV at 300 K. The two states' parabolas cross 0.34 eV up, which is the classical barrier to capture without light. Any error in HSE06's gap passes into these energies. This capture is at the level (0/−1), 2.31 eV above the valence-band top and 2.62 eV below the conduction-band bottom. That isn't among the levels above, since the state at a charge of 0 misses being stable by 0.08 eV where it comes nearest. In that state, with one unpaired electron and 48% of the atoms' spin on one Sn, it has 5 O at 2.04 to 2.34 Å, where Bi had 5 O at 2.12 to 2.45 Å. Stiff modes rule the phonons' mean energy, so the Huang–Rhys factor is a lower bound. The electron is taken from its band's edge, though by this method it first traps itself in this crystal, by 0.78 eV, which would lower the zero-phonon line by as much. In our tests in GaN, this method's emission peaks were 0.15 to 0.9 eV too low.", "O₂ is taken as no richer than at 1000 K and 1 bar, and all else is at 0 K. With the Fermi level less than 1.16 eV above the valence-band top, or less than 1.32 eV below the conduction-band bottom, its energy is below zero, so it would form until it had pushed the Fermi level back.", "The remaining notes are on the crystal's structure and ground state.", "Without spin–orbit coupling, a wide gap in r²SCAN of an oxide of Bi is typically within about 10% of the measured edge of absorption."]}, "run_times": {"this_property": ["Our DFT code, r²SCAN single point (31 atoms, 24 k-points): 7 s on 16 vCPUs (AMD EPYC).", "Our DFT code, r²SCAN single point, 4 runs (93 atoms, 1 k-point): from 98 s (charged cell) to 2.6 min (spin-polarised) on 4 vCPUs (Intel Xeon), summing to 7.7 min.", "Our DFT code, HSE06 single point with band energies (31 atoms, 18 k-points, bands at 4 k-points): 3.6 min on 16 vCPUs (AMD EPYC).", "Our DFT code, r²SCAN single point with band energies (31 atoms, 60 k-points, bands at 4 k-points): 19 s on 16 vCPUs (AMD EPYC).", "Our DFT code, r²SCAN DFPT Γ-point phonons, permittivity and Born charges with their ground state (31 atoms, 24 k-points, further k-points of its own for the field's response): 2.0 min on 16 vCPUs (AMD EPYC).", "pydefect, finite-size charge corrections, 12 runs: 2 to 3 s each on 4 vCPUs (AMD EPYC), summing to 30 s.", "Its runs, timed or not, include those on the perfect crystal, and any on an element, but not those behind its hull of competing phases."]}}